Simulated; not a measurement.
{"material": "amorphous Si₅₄Y₂₉Ca₁₇ oxide", "family": "silicate glasses and oxynitrides", "design": {"base": "Si", "second": "Ca", "second_percent": 17, "third": "Y", "third_percent": 29, "fourth": null, "fourth_percent": 0, "nitrogen": 0}, "nominal_atomic_percent": {"Ca": 6.33, "O": 62.76, "Si": 20.11, "Y": 10.8}, "method": "One cell of this glass, which learned potentials quenched from the melt and DFT then relaxed. One cell's values scatter about the glass's. Springs kept the hot anions from pairing. So fast a quench leaves more disorder than a real glass has, and the composition may really crystallise or unmix. VASP then calculated the cells in r²SCAN+rVV10 at one k-point, without spin. A cell counts as relaxed if no force is over 0.15 eV/Å. A learned potential proposes how the ions follow a strain or a field, and directions in which it slides are pinned. That can leave one cell's modulus a fifth too high. The moduli are Voigt's averages, an upper bound. Neighbours are counted within 1.32 times the cation's usual distance to its three nearest anions, and their means are over the cations. The mean bond length averages each kind of bond's median. The formation energy is from the elements' crystals and molecules, whose runs had their own cutoff and k-meshes, with no correction. The electrons' responses are plain r²SCAN's. The spectrum is of independent electrons on a finer mesh, with the empty bands raised by HSE06's shift. Tauc's line is fitted where α is 30,000 to 200,000 per cm, and no gap is given where it ends well below the cells' lowest transitions. The index is at 633 nm, from ε∞ in a finite field, with that spectrum's dispersion.", "check_against_measurements": {"summary": "Against measurements on dense films and bulk glasses of oxides and oxynitrides, this method's mean error, and its root-mean-square error in a change, were: density 1% low and 5% (45 cases); Young's modulus 18% low and 21% (29 cases); index 1% high and 3% (34 cases); dielectric constant κ 3% low and 37% (76 cases); Tauc gap 13% low and 23% (31 cases, and 1 with no value). Over amorphous materials of all sorts, they were 1% high and 2% for 50 bond lengths, and 1% high and 13% for 53 coordination numbers. No formation energy or thermal conductivity was compared.", "properties": {"density": {"bar": "met", "least_change_taken_as_resolved": "12%"}, "Young's modulus": {"bar": "missed, with an error in a change of 21% (23% among films), against a bar of 11% and 64% for predicting no change", "least_change_taken_as_resolved": "26%"}, "refractive index": {"bar": "missed, with an error in a change of 4.1% among films, against a bar of 3.5% and 19% for predicting no change", "least_change_taken_as_resolved": "7%"}, "dielectric constant κ": {"bar": "missed, with an error in a change of 37% (45% among films), against a bar of 15% and 90% for predicting no change", "least_change_taken_as_resolved": "57%"}, "Tauc gap": {"bar": "missed, with an error in a change of 23%, against a bar of 9% and 39% for predicting no change", "least_change_taken_as_resolved": "26%"}, "mean bond length": {"bar": "missed, with an error in a change of 2.7% among films, against a bar of 2% and 22% for predicting no change", "least_change_taken_as_resolved": "4%"}, "mean coordination number": {"bar": "missed, with an error in a change of 13% (15% among films), against a bar of 10% and 69% for predicting no change", "least_change_taken_as_resolved": "17%"}}}, "atoms_in_the_cell": {"Ca": 6, "O": 61, "Si": 20, "Y": 10}, "density_g_per_cm3": 3.357, "youngs_modulus_gpa": 81.353, "mean_coordination": 5.083, "mean_bond_length_angstrom": 2.041, "formation_energy_ev_per_atom": -3.32, "static_dielectric_constant": 8.307, "refractive_index": 1.681, "tauc_gap_ev": 6.49, "bulk_modulus_gpa": 69.687, "shear_modulus_gpa": 31.159, "electronic_dielectric_constant": 2.778, "hse06_gap_between_levels_at_gamma_ev": 5.606, "failures": [], "structure_from_the_learned_potential": {"cubic_cell_side_angstrom": 11.01, "positions_angstrom": {"Ca": [[1.242, 6.115, 8.959], [1.118, 9.855, 7.779], [3.54, 4.706, 6.341], [6.879, 3.174, 9.707], [5.015, 10.672, 9.291], [7.983, 8.729, 3.008]], "O": [[0.757, 6.85, 4.211], [7.776, 5.221, 9.435], [1.649, 1.002, 0.4], [6.239, 8.236, 4.35], [3.415, 10.117, 7.687], [9.708, 2.907, 2.305], [6.292, 8.801, 1.574], [3.902, 7.961, 1.486], [0.71, 0.37, 2.726], [3.205, 5.728, 10.394], [5.403, 5.938, 5.339], [1.859, 0.949, 4.824], [9.892, 9.739, 8.501], [1.554, 5.752, 6.646], [8.038, 10.561, 10.288], [2.447, 9.47, 3.594], [4.551, 10.449, 0.609], [10.324, 4.612, 10.17], [5.996, 10.291, 7.141], [7.206, 2.449, 3.156], [2.986, 5.778, 2.99], [7.047, 7.208, 6.83], [8.383, 0.494, 6.885], [8.631, 6.462, 2.078], [2.361, 3.512, 4.472], [9.928, 5.971, 5.814], [4.86, 5.103, 8.396], [6.463, 1.338, 5.466], [0.885, 9.456, 1.047], [9.14, 1.875, 9.546], [3.486, 0.693, 2.862], [1.249, 1.526, 8.209], [6.294, 6.166, 0.547], [10.088, 0.375, 0.642], [6.35, 5.272, 2.995], [10.096, 3.238, 5.569], [0.881, 4.14, 2.528], [3.417, 3.511, 1.965], [10.006, 6.496, 8.491], [0.313, 8.07, 6.556], [3.518, 2.365, 6.971], [7.88, 8.265, 9.045], [8.906, 0.861, 4.358], [4.361, 10.563, 5.179], [10.741, 0.295, 6.17], [8.933, 9.371, 5.247], [7.742, 4.563, 5.274], [7.796, 1.696, 0.719], [6.377, 1.584, 8.246], [5.153, 8.426, 10.047], [3.63, 1.4, 9.51], [2.609, 3.738, 8.897], [9.723, 8.609, 10.936], [7.845, 4.182, 1.156], [9.224, 4.126, 7.651], [0.519, 6.922, 0.887], [6.727, 10.854, 3.28], [1.118, 8.286, 9.636], [5.189, 3.586, 4.748], [4.622, 8.158, 6.415], [4.78, 3.65, 10.659]], "Si": [[4.485, 9.782, 6.572], [8.842, 0.882, 10.751], [6.767, 0.729, 6.985], [9.323, 5.162, 9.016], [8.179, 2.759, 1.9], [6.246, 4.747, 4.58], [7.298, 5.668, 1.691], [5.921, 7.448, 5.705], [0.529, 6.665, 5.782], [2.74, 2.127, 8.375], [8.903, 9.293, 9.697], [0.314, 8.288, 10.996], [9.316, 10.866, 5.626], [9.217, 4.523, 6.012], [0.596, 0.076, 1.097], [7.301, 1.09, 4.057], [3.902, 4.513, 9.568], [2.426, 4.249, 3.033], [2.137, 0.027, 3.555], [5.009, 8.842, 0.582]], "Y": [[10.302, 5.048, 1.302], [9.145, 8.011, 7.105], [4.855, 9.691, 3.175], [10.241, 1.903, 7.655], [4.318, 5.537, 1.243], [1.851, 7.654, 2.597], [6.281, 6.819, 9.086], [3.643, 1.598, 0.713], [0.245, 2.386, 3.967], [3.961, 1.809, 4.97]]}}, "structure_relaxed_by_dft": {"cubic_cell_side_angstrom": 10.967, "positions_angstrom": {"Ca": [[1.272, 6.121, 8.916], [1.117, 9.848, 7.72], [3.529, 4.668, 6.309], [6.851, 3.184, 9.663], [5.011, 10.636, 9.276], [7.978, 8.713, 2.986]], "O": [[0.721, 6.794, 4.153], [7.756, 5.224, 9.407], [1.61, 1.077, 0.433], [6.215, 8.206, 4.323], [3.406, 10.067, 7.683], [9.683, 2.87, 2.303], [6.293, 8.756, 1.554], [3.904, 7.897, 1.478], [0.678, 0.331, 2.74], [3.199, 5.71, 10.354], [5.374, 5.903, 5.307], [1.85, 0.914, 4.829], [9.847, 9.757, 8.468], [1.544, 5.719, 6.602], [7.962, 10.532, 10.246], [2.44, 9.39, 3.587], [4.534, 10.393, 0.625], [10.303, 4.584, 10.141], [5.984, 10.237, 7.122], [7.169, 2.488, 3.155], [3.003, 5.75, 3.014], [7.052, 7.155, 6.777], [8.349, 0.5, 6.859], [8.621, 6.468, 2.073], [2.353, 3.484, 4.496], [9.877, 5.954, 5.789], [4.846, 5.062, 8.348], [6.428, 1.341, 5.453], [0.887, 9.449, 1.012], [9.071, 1.894, 9.515], [3.451, 0.667, 2.856], [1.245, 1.48, 8.192], [6.281, 6.159, 0.522], [10.015, 0.382, 0.649], [6.338, 5.26, 2.97], [10.055, 3.22, 5.559], [0.897, 4.109, 2.535], [3.436, 3.484, 1.997], [9.992, 6.487, 8.463], [0.32, 8.052, 6.494], [3.516, 2.328, 6.955], [7.842, 8.246, 8.986], [8.859, 0.876, 4.334], [4.336, 10.494, 5.165], [10.703, 0.313, 6.126], [8.887, 9.343, 5.211], [7.702, 4.531, 5.255], [7.722, 1.699, 0.73], [6.33, 1.582, 8.228], [5.124, 8.393, 9.99], [3.619, 1.377, 9.499], [2.592, 3.708, 8.87], [9.678, 8.594, 10.881], [7.854, 4.191, 1.147], [9.179, 4.117, 7.633], [0.524, 6.904, 0.851], [6.678, 10.844, 3.248], [1.121, 8.284, 9.567], [5.156, 3.557, 4.706], [4.618, 8.099, 6.421], [4.772, 3.636, 10.627]], "Si": [[4.471, 9.726, 6.564], [8.771, 0.892, 10.715], [6.735, 0.728, 6.969], [9.304, 5.153, 8.993], [8.15, 2.764, 1.895], [6.217, 4.715, 4.542], [7.29, 5.676, 1.67], [5.908, 7.405, 5.674], [0.521, 6.633, 5.735], [2.732, 2.095, 8.357], [8.849, 9.281, 9.649], [0.315, 8.279, 10.93], [9.275, 10.838, 5.595], [9.17, 4.504, 5.996], [0.573, 0.104, 1.098], [7.256, 1.114, 4.037], [3.89, 4.487, 9.531], [2.435, 4.221, 3.056], [2.111, 10.955, 3.559], [5.001, 8.788, 0.574]], "Y": [[10.295, 5.018, 1.308], [9.119, 7.99, 7.065], [4.84, 9.649, 3.147], [10.202, 1.898, 7.647], [4.324, 5.51, 1.252], [1.85, 7.6, 2.569], [6.249, 6.792, 9.026], [3.636, 1.596, 0.732], [0.247, 2.356, 3.973], [3.94, 1.776, 4.949]]}}, "run_times": ["melt and quench on the learned potential PET-MAD-S 1.6 (with VASP's single points, to correct its pressure), 6 runs (97 to 102 atoms): 4,463 to 6,439 s each on 4 vCPUs (AMD EPYC, Intel Xeon).", "r²SCAN+rVV10 relaxation in VASP, 6 runs (97 to 102 atoms): 356 to 1,534 s each on 16 vCPUs (AMD EPYC, Intel Xeon).", "r²SCAN response to a field in VASP, 4 runs (97 to 102 atoms): 1,957 to 4,310 s each on 16 vCPUs (AMD EPYC).", "r²SCAN response to a field in VASP (again, by damped steps, as the Born charges had missed their sum rule) (97 atoms): 3,034 s on 16 vCPUs (AMD EPYC).", "r²SCAN+rVV10 force constants in VASP, 4 runs (97 to 102 atoms): 486 to 1,407 s each on 16 vCPUs (AMD EPYC, Intel Xeon).", "r²SCAN+rVV10 elastic constants in VASP, 6 runs (97 to 102 atoms): 770 to 2,936 s each on 16 vCPUs (AMD EPYC, Intel Xeon).", "HSE06 levels in VASP, 4 runs (97 to 102 atoms): 208 to 287 s each on 16 vCPUs (AMD EPYC).", "r²SCAN optical spectrum in VASP, 4 runs (97 to 102 atoms): 745 to 921 s each on 16 vCPUs (AMD EPYC)."]}